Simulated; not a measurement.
{"formula": "Zr4TiFe5", "space_group": "P4/mmm", "property": "magnetic ground state among collinear orders", "method": {"name": "r²SCAN", "program": "dft", "known_error": "On metals of V to Ni other than oxides and halides in our tests, it told rightly whether a magnet has a net moment or is an antiferromagnet in 82 of 96, made strong magnets' net moments 14% too large on average, and gave moments to 13 of 22 that have no magnetic order. Its competing phases and elements may have used any of our builds. Put on one zero, their energies agreed within 0.13 meV per atom in nine of ten, but about one magnetic run in fifty ended in another state."}, "notes": ["The moments are spins alone, and a site's is that within a sphere whose radius is about 0.4 of its atom's shortest bond.", "A label such as Zr1 counts that element's sites, in the structure's order.", "Moments that are too large can reverse the polarisation's sign, as they do in iron.", "r²SCAN puts the magnetic metals Cr, Fe and Co too low in energy beside many of their compounds, so one that has been made can seem unstable, most of all where that element is among its competing phases.", "In our tests r²SCAN made most magnetic metals' net moments too large, a few by over half. A weak moment can be several times too large, and even a large one may not be real."], "caution": "Some of these results are doubtful; see the notes after them.", "values": {"magnetic_order": "ferrimagnetic", "kind_of_order_is_decided_in_this_method": true, "net_moment_μB_per_formula_unit": 4.11, "magnetisation_T": 0.3, "site_moments_μB": {"Zr1": -0.56, "Zr2": -0.55, "Ti": -1.04, "Fe1": 1.9, "Fe2": 2.24, "Fe3": 1.87}, "spin_polarisation_at_fermi_level_percent": -35, "list_of_orders": [{"order": "the ground state's order (spins opposed in all of the Fe2–Ti pairs at 2.66 Å, none of the Fe1–Fe1 pairs at 3.19 Å, none of the Fe1–Fe3 pairs at 3.24 Å, none of the Fe2–Fe3 pairs at 3.28 Å and none of the Fe1–Fe2 pairs at 6.52 Å)", "energy_meV_per_magnetic_atom": 0}, {"order": "spins opposed in all of the Fe2–Ti pairs at 2.66 Å, none of the Fe1–Fe1 pairs at 3.19 Å, all of the Fe1–Fe3 pairs at 3.24 Å, none of the Fe2–Fe3 pairs at 3.28 Å and all of the Fe1–Fe2 pairs at 6.52 Å", "energy_meV_per_magnetic_atom": 8.4}, {"order": "spins opposed in all of the Fe2–Ti pairs at 2.66 Å, none of the Fe1–Fe1 pairs at 3.19 Å, half of the Fe1–Fe3 pairs at 3.24 Å, half of the Fe2–Fe3 pairs at 3.28 Å and none of the Fe1–Fe2 pairs at 6.52 Å", "energy_meV_per_magnetic_atom": 13.5}]}, "structure": {"cell": {"a": 3.188, "c": 15.867}, "sites": [["Zr", "2g", 0, 0, 0.1953], ["Zr", "2g", 0, 0, 0.3982], ["Ti", "1a", 0, 0, 0], ["Fe", "1d", 0.5, 0.5, 0.5], ["Fe", "2h", 0.5, 0.5, 0.089], ["Fe", "2h", 0.5, 0.5, 0.2955]], "relaxed_in": "r²SCAN", "starting_structure": "a calculated one from the Alexandria database"}, "ground_state": {"method": "r²SCAN", "program": "dft", "energy_above_hull_meV_per_atom": 121}, "notes_on_the_results": {"notes": ["By their coarse meshes of k-points, the list's energies can be several meV off.", "The polarisation is averaged over about 0.1 eV, and is negative since it favours the minority spin.", "This is the lowest state found from 39 collinear starts. The list's distances and energies, per Fe, are from rougher runs with fewer k-points, on the structure relaxed from parallel spins. Some spins of a parallel start turned over by themselves, so there is no relaxed parallel state to compare with. The list leaves out further states, from +14.9 up."]}}